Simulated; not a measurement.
{"formula": "Ba2CaUO6", "space_group": "C2/m", "property": "point defect", "of": {"defect": "U vacancy"}, "method": {"name": "HSE06 supercell at one k-point, with the atoms held where r²SCAN left them after a search in PBEsol, and corrected for its size", "program": "VASP 6.6.1, with our DFT code for the band gap and the permittivities, and pydefect 0.10.1 for the correction"}, "notes": ["Charges from +4 to −6 were calculated, in a supercell of 60 atoms whose images lie 10.6 Å apart. There, at one mean-value k-point, away from Γ, VASP relaxed 98 defect structures with PBEsol, and then, with r²SCAN, the best at each charge that the defect held. A relaxation stops, often at its first step in the second functional, once it is predicted to gain under 4 meV more in the first or 8 meV in the second, and that gain is counted. One that runs out of steps may have up to 50 meV left. The size correction (after Kumagai and Oba) uses a static permittivity of 14.0 to 19.5 by axis.", "Only the nearest neighbours are listed, so longer bonds may be left out.", "The remaining notes are on the crystal's structure and ground state.", "Where empty 5f levels set the gap, that in r²SCAN can be far narrower than a hybrid functional's, and we haven't tested it against measurement.", "With spin–orbit coupling a gap in r²SCAN is usually too narrow, so it needn't be nearer the real one than the gap without."], "caution": "Some of these results are doubtful; see the notes after them.", "values": {"host_band_gap_eV": 4.11, "stable_charges": [3, 2, 0, -2, -4, -6], "transition_levels": [{"charges": "+3/+2", "above_valence_band_eV": 0.77, "below_conduction_band_eV": 3.35}, {"charges": "+2/0", "above_valence_band_eV": 2.1, "below_conduction_band_eV": 2.02}, {"charges": "0/-2", "above_valence_band_eV": 2.13, "below_conduction_band_eV": 1.98}, {"charges": "-2/-4", "above_valence_band_eV": 2.68, "below_conduction_band_eV": 1.44}, {"charges": "-4/-6", "above_valence_band_eV": 3.0, "below_conduction_band_eV": 1.11}]}, "structure": {"cell": {"a": 10.617, "b": 6.117, "c": 6.193, "beta": 125.52}, "sites": [["Ba", "4i", 0.2502, 0, 0.7431], ["Ca", "2a", 0, 0, 0], ["U", "2d", 0, 0.5, 0.5], ["O", "4i", 0.2652, 0, 0.1902], ["O", "8j", 0.0413, 0.2621, 0.3063]], "relaxed_in": "r²SCAN", "starting_structure": "a calculated one from the Alexandria database"}, "ground_state": {"method": "r²SCAN", "program": "our DFT code", "energy_above_hull_meV_per_atom": 0, "magnetic_order": "none"}, "notes_on_the_results": {"notes": ["VASP then ran HSE06 on twelve of the defect's structures and on the perfect cell, with the atoms held. Those are the states that were stable in r²SCAN or might become so, and the hybrid hasn't tested any other charge. The valence-band top is the perfect cell's highest level, moved by r²SCAN's step from its k-point to the true top, and the gap of 4.1 eV is HSE06's by our DFT code. These values leave out spin–orbit coupling, which narrows the ground state's gap by 0.29 eV.", "As the Fermi level rises through the gap, the defect's charge goes from +3 to +2, then 0, then −2, then −4, then −6. (+3/+2) lies 0.77 eV above the valence-band top and 3.35 eV below the conduction-band bottom. (+2/0) lies 2.10 eV above the valence-band top and 2.02 eV below the conduction-band bottom. It takes more than one electron at once (negative U), and there the charge +1 lies 0.42 eV higher. (0/−2) lies 2.13 eV above the valence-band top and 1.98 eV below the conduction-band bottom. It takes more than one electron at once (negative U), and there the charge −1 lies 0.20 eV higher. (−2/−4) lies 2.68 eV above the valence-band top and 1.44 eV below the conduction-band bottom. It takes more than one electron at once (negative U), and there the charge −3 lies 0.25 eV higher. (−4/−6) lies 3.00 eV above the valence-band top and 1.11 eV below the conduction-band bottom. It takes more than one electron at once (negative U), and there the charge −5 lies 0.19 eV higher.", "Counting from the valence-band top, the study from r²SCAN's energies, in the same gap, has (+4/+3) at 0.17 eV; (+3/+2) at 1.01 eV; (+2/0) at 2.01 eV; (0/−2) at 2.04 eV; (−2/−4) at 2.66 eV; (−4/−6) at 2.92 eV.", "At a charge of −6, its 6 nearest O (at first 2.09 Å away) move about 0.25 Å outwards. At a charge of −4, its 6 nearest O (at first 2.09 Å away) move by 0.1 to 0.3 Å outwards, and two O have formed a bond of 1.51 Å. At a charge of −2, one O atom nearby moves 2.0 Å, into the empty site, and then has 2 O at 1.48 Å. At a charge of 0, one O atom nearby moves 1.5 Å towards the site, and then has 2 O at 1.48 Å, while 2 other O atoms move 0.8 to 0.9 Å, and 5 atoms have between them formed 3 O–O bonds of 1.47 to 1.51 Å. At a charge of +2, one O atom nearby moves 1.8 Å, and then has 2 O at 1.47 Å, while one other O atom moves 1.8 Å, and 6 atoms have between them formed 4 O–O bonds of 1.47 Å.", "At a charge of +1, HSE06 leaves a force of 1.4 eV/Å, net of any in the perfect cell, on an atom of a localised state that misses being stable by 0.42 eV, so that state might gain up to some tenths of an eV by relaxing.", "At a charge of +4, +1, −2 and −4 at least one starting structure didn't settle, or rearranged the whole cell, and is left out. At a charge of −4 or above, the vacancy's holes can bond the anions around it in many ways. So further starting structures brought those anions together, or moved one towards the empty site. The most promising new structures, if any, were also relaxed in r²SCAN, and count where it finds them clearly lower. A still lower one isn't ruled out. Much of the conduction-band bottom lies on U, whose 5f levels r²SCAN misplaces, so the defect's levels are less sure than usual. At a charge of −6 the correction for the cell's size is 6.8 eV. It takes the charge as a point, and hasn't been tested here at so high a charge, so what rests on that state is less sure than usual.", "HSE06 often makes so wide a gap too narrow, by a few tenths of an eV or, in the widest, by over 2 eV, so levels may lie further from one edge or both than is given, and one just inside the true gap may be missed.", "Another form of this crystal is 1 meV per atom lower, so this one may be unstable to a distortion that this supercell can't hold."], "on_the_method": {"known_error": "This sort of defect wasn't checked systematically, but donors' levels deeper than 0.1 eV were 0.3 eV from measured ones on average, and anion vacancies' 0.5 eV."}}, "run_times": {"this_property": ["Our DFT code, r²SCAN single point (10 atoms, 60 k-points): 7 s on 4 vCPUs (Intel Xeon).", "Our DFT code, HSE06 single point with band energies (10 atoms, 60 k-points, bands at 7 k-points): 62 s on 16 vCPUs (Intel Xeon).", "Our DFT code, r²SCAN single point with band energies (10 atoms, 5×5×5 k-mesh, bands at 4 k-points): 13 s on 4 vCPUs (Intel Xeon).", "Our DFT code, r²SCAN DFPT Γ-point phonons, permittivity and Born charges with their ground state (10 atoms, 108 k-points, 288-point k-mesh for the field's response in a reduced basis, 768-point k-mesh for the sum of the electric susceptibility): 11 min on 16 vCPUs (Intel Xeon).", "pydefect, finite-size charge corrections, 119 runs: 1 to 3 s each on 4 vCPUs, summing to 4.5 min.", "Its runs, timed or not, include those on the perfect crystal, and the semilocal search for the defect's structures."]}}